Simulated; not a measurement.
{"formula": "MnPa2SeS4", "space_group": "C2/m", "property": "orbital make-up of the electronic states", "method": {"name": "r²SCAN, with Löwdin's projections of the states", "program": "our DFT code", "known_error": "In our tests on 61 crystals, our DFT code and VASP agreed within 0.05 eV on a centre and 1 point on a share nine times in ten, but another choice of orbitals often changes a share by 10 to 60% of itself, and typically moves a centre by 0.1 eV, or by 0.3 for an early metal's d and 0.7 for a metal's p."}, "notes": ["Our DFT code projects the states on free atoms' orbitals, made orthogonal by Löwdin's method, and our own script averages over energy, so counts and shares are approximate.", "A shell's centre is the mean energy of the middle 80% of its filled states, over all its element's atoms, and its marks are the means around their 10% and 90% points. Its count includes its share of the bonds, so a formally empty shell has one too.", "Energies are from the Fermi level, and states are counted down to −12 eV, or −17 for Pa 6d, Se 4p and S 3p. A shell may have gaps between its marks, so its centre is a mean and needn't be a level. Weight in a distant band can pull a mark far out, and the centre too.", "In reality the 5f states of Pa are much changed by spin–orbit coupling and by correlation, which are left out, so their figures are only a rough guide.", "Densities of states are of both spins, and are converged to about 5%, except beside narrow peaks and in dips. Those at the Fermi level are averaged over about 0.1 eV, so beside a steep edge they take in its tail.", "The rest of the states lies in shells that aren't named, such as most elements' outer s, or in no orbital, as between the atoms. Most metals' empty p shells aren't projected on, so their neighbours' counts and shares take in part of that weight.", "The d shell of Pa is wide enough to take in part of the neighbours' states, so its weight in the filled states and at the Fermi level can be too high.", "These states are calculated without spin–orbit coupling, which would split Se 4p.", "The remaining notes are on the crystal's structure and ground state.", "Few compounds of Pa have been made, so a missing competing phase is likelier than usual.", "A partly filled 5f shell has several states in r²SCAN, and a calculation can end in one that is up to 0.1 eV per atom above the lowest, with another gap and another ranking of the magnetic orders.", "r²SCAN puts the filled 5f levels of protactinium too high and the empty ones too low, which can close a gap.", "r²SCAN can give a metal moments that are too large, or that the real one lacks, and can choose the wrong order."], "caution": "The crystal's structure or ground state is in some doubt; see the notes after the results.", "values": {"filled_shells": {"Mn 3d": {"electrons_per_atom": 5.3, "centre_eV": -3.81, "lower_mark_eV": -5.3, "upper_mark_eV": -1.8}, "Pa 6d": {"electrons_per_atom": 2.6, "centre_eV": null, "lower_mark_eV": null, "upper_mark_eV": -2.0}, "Pa 5f": {"electrons_per_atom": 1.7, "centre_eV": -1.8, "lower_mark_eV": -4.3, "upper_mark_eV": -0.4}, "Se 4p": {"electrons_per_atom": 4.2, "centre_eV": -3.61, "lower_mark_eV": -5.6, "upper_mark_eV": -1.7}, "S 3p": {"electrons_per_atom": 4.5, "centre_eV": -4.01, "lower_mark_eV": -5.8, "upper_mark_eV": -2.1}}, "states_at_the_fermi_level_per_eV_per_atom": 0.095, "mean_states_per_eV_per_atom_in_ranges_from_the_fermi_level": {"−1.5 to 0 eV": 0.29, "−0.3 to 0 eV": 0.13, "0 to 0.3 eV": 0.35, "0 to 1.5 eV": 2.05}, "shares_at_the_fermi_level_percent": {"Pa 5f": 66, "Pa 6d": 17, "Mn 3d": 8, "S 3p": 4, "Se 4p": 1, "the rest": 4}, "states_at_the_fermi_level_per_eV_per_atom_of_its_element": {"Mn 3d": 0.062, "Pa 6d": 0.064, "Pa 5f": 0.25, "Se 4p": 0.004, "S 3p": 0.008}}, "structure": {"cell": {"a": 12.249, "b": 3.787, "c": 7.877, "beta": 112.26}, "sites": [["Mn", "2a", 0, 0, 0], ["Pa", "4i", 0.1798, 0, 0.7044], ["Se", "2d", 0, 0.5, 0.5], ["S", "4i", 0.1652, 0, 0.3174], ["S", "4i", 0.3711, 0, 0.0596]], "relaxed_in": "r²SCAN", "starting_structure": "a calculated one from the Alexandria database"}, "ground_state": {"method": "r²SCAN", "program": "our DFT code", "energy_above_hull_meV_per_atom": 37, "magnetic_order": "antiferromagnetic"}, "notes_on_the_results": {"notes": ["Part of Pa 6d lies far down, among the s bands, which pull its lower mark down to −13.6 eV, and can pull its centre too, which comes out at −5.69 eV, so neither is given as a value.", "Within 1.5 eV of the Fermi level the density of states, per eV and atom and averaged over about 0.1 eV, is highest (2.98) at +1.15 eV. Within 1.5 eV of the Fermi level it is lowest (0.010) at −0.90 eV.", "The remaining notes are on the crystal's structure and ground state.", "The ground state's moments on protactinium are the spins alone, without the orbital moments that spin–orbit coupling brings. The real moments on protactinium, and their order, may be quite different, or they may vanish.", "The ground state's bands, in r²SCAN, touch or overlap only slightly, and that functional can close a real gap.", "Spin–orbit coupling takes the ground state's density of states at the Fermi level from 0.09 to 0.14 per eV per atom."]}, "run_times": {"this_property": ["Our DFT code, r²SCAN single point with density of states (16 atoms, 10×10×10 k-mesh, 18×18×18 k-mesh for the density of states, spin-polarised): 12 min on 16 vCPUs (Intel Xeon)."]}}